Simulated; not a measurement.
{"formula": "Sr2CuRhO5", "space_group": "Cmc2_1", "property": "magnetic ordering temperature, exchange couplings and magnons", "method": {"name": "r²SCAN linear response, with a classical Monte Carlo", "program": "The DFT code and UppASD 6.0.2"}, "notes": ["These values belong to the calculated collinear order, which may well not be the real one, and another order would have others.", "The spins are turned slightly, with all the electrons free to relax, and the energy is mapped on E = −Σ J e·e over pairs of unit vectors, so a positive J favours parallel spins.", "The response leaves out the U with which the crystal was relaxed.", "The model leaves out anisotropy, which can hold a collinear order against a small gain.", "The Curie–Weiss temperature is much rougher than an ordering temperature, and can have the wrong sign where couplings compete.", "A coupling's neighbours are the number of such pairs that an atom of its first site has, on average.", "An element's sites are numbered as they come in the structure.", "The remaining notes are on the crystal's structure and ground state.", "r²SCAN+U can choose the wrong magnetic order, or give one to a crystal that really has none.", "Where Cu is beyond divalent, the gap and the moments can be false: r²SCAN with a U gave both to LaCuO₃, whose films are paramagnetic metals (Wang et al., arXiv:2504.07369, 2025)."], "caution": "Some of these results are doubtful; see the notes after them.", "structure": {"cell": {"a": 3.334, "b": 14.555, "c": 9.608}, "sites": [["Sr", "4a", 0, 0.1208, 0], ["Sr", "4a", 0, 0.1236, 0.4014], ["Cu", "4a", 0, 0.4611, 0.2294], ["Rh", "4a", 0, 0.2145, 0.6951], ["O", "4a", 0, 0.0736, 0.6747], ["O", "4a", 0, 0.288, 0.066], ["O", "4a", 0, 0.2916, 0.324], ["O", "4a", 0, 0.349, 0.6982], ["O", "4a", 0, 0.4956, 0.4177]], "relaxed_in": "r²SCAN+U (U = 3 eV on Cu)", "starting_structure": "a calculated one from the Alexandria database"}, "values": {"neel_temperature_K": null, "mean_field_temperature_K": null, "curie_weiss_temperature_K": -50, "model_keeps_the_order": false, "magnon_bandwidth_meV": null, "mean_spins_with_what_they_induce_μB": {"Cu": 0.69, "Rh": 0.85}, "chief_couplings": [{"pair": "Cu–Rh", "distance_Å": 3.07, "neighbours": 1, "spins": "opposed", "J_meV": -17.5}, {"pair": "Cu–Rh", "distance_Å": 3.07, "neighbours": 1, "spins": "parallel", "J_meV": 6.5}, {"pair": "Cu–Rh", "distance_Å": 4.73, "neighbours": 1, "spins": "parallel", "J_meV": 0.49}, {"pair": "Cu–Rh", "distance_Å": 5.63, "neighbours": 1, "spins": "parallel", "J_meV": 1.5}, {"pair": "Cu–Rh", "distance_Å": 5.63, "neighbours": 1, "spins": "opposed", "J_meV": -0.5}, {"pair": "Cu–Rh", "distance_Å": 6.03, "neighbours": 1, "spins": "opposed", "J_meV": -1.5}, {"pair": "Cu–Rh", "distance_Å": 6.03, "neighbours": 1, "spins": "parallel", "J_meV": 0.3}, {"pair": "Cu–Cu", "distance_Å": 3.33, "neighbours": 2, "spins": "opposed", "J_meV": -9.5}, {"pair": "Cu–Cu", "distance_Å": 6.67, "neighbours": 2, "spins": "parallel", "J_meV": -1.5}, {"pair": "Rh–Rh", "distance_Å": 3.33, "neighbours": 2, "spins": "opposed", "J_meV": 6.6}, {"pair": "Rh–Rh", "distance_Å": 6.67, "neighbours": 2, "spins": "parallel", "J_meV": -2.6}]}, "ground_state": {"method": "r²SCAN+U", "program": "dft", "energy_above_hull_meV_per_atom": 95, "magnetic_order": "antiferromagnetic"}, "notes_on_the_results": {"notes": ["In this calculation it is an insulator, with a gap of 0.11 eV. That is judged on a k-mesh, between whose points so narrow a gap may close. The moments on O3 (0.10 μB), O4 (0.13 μB) and O5 (0.13 μB) count as induced, and not as spins. Induced moments are by Hirshfeld's partitioning.", "All of one atom's couplings add up to: Cu +44.2, Rh +8.85 meV. In such a sum each counts as positive where it favours this order. The model fades them out between 7 and 14 Å, and each sum is of the faded ones, though the chief couplings are given whole. Pairs that the crystal's symmetry relates have different couplings in this order, which no Heisenberg model on a rigid lattice would give. The couplings are therefore averaged, and then add up to: Cu +17.3, Rh −17.8 meV. In the model, parallel spins lie 8.1 meV per spin above this order, with the structure held.", "Cooled in UppASD, the model ends in a spiral or canted state, 8.2 meV per spin below this order. In that state the Cu–Rh pairs at 3.07 Å that are parallel in this order have a mean cosine of −0.31, and the Rh–Rh pairs at 3.33 Å that are opposed in this order have a mean cosine of +0.50. That is for the averaged couplings. With those that were calculated, a small turn lowers this order's energy markedly, so a canted state or another order may lie lower.", "In a classical Monte Carlo (UppASD) the cooled state orders at 13 K, against 67 K in mean field. Since that state isn't the collinear order that was calculated, neither of its temperatures is given as a value. Couplings from small turns may not hold so far from the calculated order, so they suggest only that turning some spins would lower it. In one direction its order has next to no stiffness, since its layers or chains are hardly coupled or since couplings cancel, and a lone layer or chain of such spins never quite orders. So the Monte Carlo's figure is only an estimate: the temperature at which the order spreads across the finite sample that was simulated, or across one of its layers. Whether and where the real crystal orders would depend on its anisotropy and on quantum fluctuations, which are left out.", "The response is on a k-mesh of 60 points, with a smearing of 0.05 eV. The DFT code warned that this smearing is too wide for a gap on that mesh, so the couplings may be far from those at 0 K. The DFT code warned that this mesh is coarse for partly filled bands, so the couplings may be far off.", "With the same couplings, quantum spins that all had one S would have mean-field and Curie–Weiss temperatures (S + 1)/S times as large as these classical ones. But the model's moments differ in size, and if the real spins do too, no such factor holds.", "On Cu, r²SCAN's magnons are probably too high, as Sr₂CuO₂Cl₂'s are by nearly half.", "The remaining notes are on the crystal's structure and ground state.", "In its magnetic order, a distortion strains the crystal by up to 0.3% and shifts atoms by up to 0.05 Å, which is averaged out in the structure that is given.", "The crystal has moments on Rh, which has no U, and in our tests on such compounds so narrow a gap in r²SCAN+U was typically a seventh of HSE06's.", "The ground state leaves out spin–orbit coupling, which is strong on Rh, and can change or remove the moments, and with them the order and any gap."]}, "run_times": {"this_property": ["r²SCAN single point (36 atoms, 36 k-points, spin-polarised, light settings): 72 s on 16 vCPUs (AMD EPYC).", "r²SCAN single point with exchange couplings (36 atoms, 60 k-points, spin-polarised): 11 min on 16 vCPUs (Intel Xeon).", "UppASD, classical Heisenberg Monte Carlo temperature scan with the model's ground state (8 spins and 776 couplings per cell, supercells of some thousands of spins): 3.1 min on 2 vCPUs (AMD EPYC).", "Together these used 3.5 vCPU-hours."]}}